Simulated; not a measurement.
{"film": "Ir", "face": "Ir(100)", "precursor": "Ir(CH2CHCH2)3", "co_reactants": ["O2", "H2"], "about": "A calculated cycle of thermal atomic layer deposition (ALD), in growth on one face of the film itself, so it says nothing of nucleation on another material. Its values are calculated, and use a measurement only where they say so. The precursor and the process may never have been tried, and volatility wasn't calculated. * marks an adsorbed species, (g) a gas and (s) a solid. Formulas show which atoms are joined, and no multiple bonds.", "caveat": "In rev-vdW-DF2's tests of this slab with Cl, CO and an adatom, a finer k-mesh than the energies' moved an energy of adsorption by up to 0.009 eV (0.5%), a wider cell (where the site was the same) by 0.02 eV (0.9%), and more held layers by 0.06 eV (3.3%), where the percentages are of those energies' mean size. This face is as it was cut. A real clean Ir(100) takes on a denser, nearly hexagonal top layer, which many adsorbates undo, and which wasn't calculated.", "series": ["Thermal ALD on Ir(100) with O2 and then H2, in which the metal's precursor changes", "Thermal ALD on Ir(100) from Ir(CH2CHCH2)3, in which the co-reactant changes", "Thermal ALD from Ir(CH2CHCH2)3 and O2 and then H2, in which the film or its face changes"], "conditions": "Ir(CH2CHCH2)3 at 10 Pa for 2 s, then O2 at 100 Pa for 10 s, then H2 at 100 Pa for 10 s, each followed by 5 s in vacuum.", "method": {"slab": "The slab was cut from the crystal at rev-vdW-DF2's lattice (a = 3.859 Å), and is 7.7 Å thick, with its lowest 60% of atoms held. In rev-vdW-DF2 its surface energy is 22% above that of the lowest face that was tried, (111).", "dft": "Plane-wave PAW DFT in our DFT code. Each adsorbed fragment and each step was calculated alone on a slab about 11 to 14 Å wide. Learned potentials proposed poses and paths, and rev-vdW-DF2 gave the structures and the adsorbates' harmonic vibrations. r²SCAN+rVV10, optB88-vdW and RPBE are single points on those. optB88-vdW is close kin to rev-vdW-DF2, so their agreement shows little. RPBE has no dispersion, and can leave a molecule unbound on those structures, which acts as a false barrier to its landing, so its kinetics means little for bulky precursors.", "network": "The steps were listed by rule: the loss of each ligand, the scissions of small fragments, chosen transfers of H and of ligands, and the ways to volatile products. A step outside that list may be faster. A metal complex or silane that any of our cycles doses is taken only in the pose in which it lands, even where a step makes it on the face. Some have a form that is lower by 0.2 to about 2 eV, so such a step can be far too slow. A larger ligand breaks down only by the one or two routes that a rough search with the learned potential PET-MAD found easiest, and takes H in one order. That choice matters: for one Ru precursor, adding other cycles' carbon fragments cut the growth 7 to 600 times, and the precursor's own deposition thousands of times.", "rates": "Harmonic transition-state theory, on the adsorbates' own modes less a saddle's lowest, with those under 50 cm⁻¹ raised to that, and ideal gases with their full entropy. There's no tunnelling, and equivalent paths count once. Diffusion and a molecule's landing in its adsorbed state are assumed to have no barrier. An atom joins or leaves a solid, with no barrier, as a bare adatom. On a flat face a lone one usually lies well above the solid, so the last ligand may leave more easily at a real step or island. A metal atom can also do so with one of the face's O, as at a kink, and in a further run with one halogen. Either can give etching, which may or may not be real. Where DFT's layers of a compound film's own elements, or of Al or Zn, gather into islands, atoms also pass straight between those and the solids, which can speed etching as well as growth, though a step's values are a lone adatom's. Other atoms first have to leave theirs.", "simulation": "Our own mean-field rate equations, with 15 sites a nm² and nothing fitted to measurements, ran from the clean face for up to 100 cycles. Residues can go on building up for thousands, so even a growth that isn't marked as still changing may later fall, or stop. By-products never return, one with a metal, Si or B but no C or H leaves no faster than its vapour pressure in that functional allows (where it isn't also a reactant, and the calculated solids and 100 Pa of O2 can make it up; RPBE's is often many powers of ten above the others', and can give false etching), and the face keeps its structure. In a cycle, residues stay on top and block the face, and a solid that their chemical potentials favour is only noted. The precursor was also run by itself, on the steps that all its cycles on this face share, and once more with its metal's carbides, nitrides, oxides and phosphides free to grow and one atomic layer of the film within reach. Any carbon of its own can also become graphite, with no barrier, in a third such run, and in no other. In those three its own O, and its N except on a nitride, are crowded as its other fragments are. No other solid has a surface of its own, so the model can miss the growth of an oxide that ends a real window. The cycles ended sooner only where they repeated exactly, or were very slow to integrate. Any others are marked as still changing if their deposit varied by over 5% plus 0.005 atoms a nm² in the last 30, unless they swing. A swing's mean can depend on the time steps. Bare foreign adatoms that are under 1e-20 a site name no solid, unless the face also holds islands of them, or bare carbon chains.", "crowding": "A fragment's binding weakens as in DFT's layers of it, or of one with the same two or more atoms other than H, and steeply beyond the densest, which a small cell can make too sharp for a large ligand. Any other, and NH3, is raised by the layer's spreading pressure times its van der Waals footprint, and if it's volatile by at most its binding. Any attraction in DFT's layers is left out, unless single atoms gather into islands. A gas with a calculated vapour pressure counts as volatile above 1e-4 Pa, a sharp switch that can itself start or stop the growth. Only this cycle's own layers lend their curves, so another cycle on this face may crowd the same fragment differently. A molecule that may lie on top of the layer takes almost no room, so one that evaporates slowly can pile up past a layer. A metal complex's saddle is raised as its reactants are, and any other by the mean of its two sides. There are no hydrogen bonds between unlike species, so NH3 and H2O are hindered too much. In 5678 of our rev-vdW-DF2 calculations of a fragment or a saddle in a layer of another, made after this rule was chosen, the mean rise was 0.52 eV, and 0.80 eV by this rule, whose mean error was 0.50 eV (77% of the rises' mean size). 40% of those layers were of O, CO, Cl or F, and 75% on pure metals. A full layer can jam, since a step's products need their whole size in it, which can give a false lack of growth. Growth can be very sensitive to those sizes: making one residue 7% smaller cut one cycle's a hundredfold, and giving fragments that differ only in H their own sizes, in place of one, moved some onsets by over 200 K, in several functionals alike. The model also assumes that H crowds only H, that bare metal atoms crowd only each other, that a co-reactant's own O, N, halogen, Si, B, Al or Zn species crowd only each other (but for O beside a halide or oxide precursor), and that all the rest crowd each other. In DFT's layers those groups do crowd each other. The assumption stands in for a real layer's defects and for reactions on top of it, so the groups' amounts can add up to more than a real face holds. One further run has a single group. Where a layer was calculated in two cells, and its lone fragment binds more strongly in the wider one than in the narrower, that gain is left out, as is any smaller repulsion."}, "checks_against_measurements": ["This model missed our pass mark against published processes (70% of each outcome right, and temperatures within 50 K, better than guessing their median and 75% in order). So did an earlier version, whose cases guided its changes. It ran at its own doses, on flat faces, and is fitted to no case, but wasn't built blind to any. Growth counted, self-limited or not, at any temperature that the paper tried, unless one foreign solid stayed favoured. The figures are rev-vdW-DF2's. Its new cases are too few for a pass. Of 6 processes that grew the metal, it grew it in 3, but all of those are just old cases with one more dose. In 6 that grew an oxide or a nitride, it grew no metal, but nothing else either. For 7 precursors, its temperatures of decomposition were a mean 219 K from the published ones (42% of the absolute temperature; +162 K with its sign), or 120 K (23%; +40 K) if their carbon can become graphite, against 85 K for guessing their median. Many of the published ones are only upper bounds, and one is disputed. On the old cases, which are no test of the changes, it grew the metal in 19 of the 24 that did (RPBE in 4, and rev-vdW-DF2 in 2 if every adsorbate crowds every other), and wrongly in 3 of the 11 that didn't. It was off by 78 K (16%; +58 K) in 18 lowest reported temperatures of growth, against 47 K for guessing, and by 267 K (50%; +255 K) in 8 of decomposition, or 126 K (24%; +37 K) with graphite, against 86 K. Temperatures outside 50 to 650 °C count as those ends, and without graphite 9 of the 15 precursors didn't decompose below 650 °C. Most of the processes that grew the metal burn the ligands of Ru, Rh or Ir, and none confirms the model's growth from a chloride, or of a silicide or an aluminide.", "The model also missed our pass mark on published processes for Co, Cu, Ni, Pt, W and four nitrides, with no silicide or aluminide among them. They were listed beforehand, but the model was then changed after runs on closely related cycles, and a few weren't calculated. In rev-vdW-DF2 it grew the metal in 13 of 15 that did (7 if every adsorbate crowds every other, and 4 in RPBE), though two of those were only a Cu precursor's own decomposition. The count stayed at 13 until more of nitrogen's steps were added, which made it 14, but that came after these results had been seen, so the gain is no test. It grew the metal in just 2 of 12 more that had been set aside as poorer tests. It grew a conducting nitride in 2 of 10 that did, and only from 450 °C. Of 28 that gave an oxide, another nitride or nothing, it wrongly grew the conductor in 11 (4 with that crowding), and nothing in 14. With O₂ or O₃ as the only co-reactant, all 12 processes of Co, Cu, Ni and W really gave oxides, but it gave the metal in 7. It was off by a mean 122 K (23% of the absolute temperature; +89 K with its sign) in 11 lowest reported temperatures of growth, most of all on the nitrides, against 79 K for guessing their median. In 11 temperatures of decomposition, many only bounds and none on Cu or Ni, it was off by 264 K (51%; +264 K), or 135 K (26%; +84 K) with graphite, against 66 K. Those figures count as 650 °C the 2 that didn't grow below that, and the 7 that didn't decompose (1 with graphite).", "Against the tabulated enthalpies of 26 whole reactions of 12 precursors (halides, carbonyls and RuO₄), for each molecule of precursor, the mean absolute error was 1.57 eV (47% of the mean size) in rev-vdW-DF2, 1.59 (47%) in r²SCAN+rVV10, 1.94 (57%) in optB88-vdW and 1.76 (52%) in RPBE. Every one was too far uphill in every method, so the methods' spread doesn't show this error. VASP repeated three of them in all but RPBE, and was a further 0.05 to 0.36 eV uphill (2% to 13% of the error). In rev-vdW-DF2, 93 differences between them of over 0.3 eV (5.1 on average) were 15% off, and 95% had the right sign. So rev-vdW-DF2 missed our pass mark (0.5 eV and 15%). For 3 that burn two precursors' ligands, the mean absolute error was 5.53 eV (8.9% of the mean size) in rev-vdW-DF2, 4.46 (7.1%) in r²SCAN+rVV10, 5.67 (9.1%) in optB88-vdW and 4.88 (7.8%) in RPBE. So rev-vdW-DF2 missed our pass mark (the same).", "Against 15 barriers of small molecules on Ru, Rh, Ir and NiAl, derived from measurements (three are those of functionals that match molecular beams, one of them RPBE), the mean absolute error was 0.41 eV (46% of the mean size) in rev-vdW-DF2, 0.50 (55%) in r²SCAN+rVV10, 0.35 (39%) in optB88-vdW and 0.16 (18%) in RPBE. On average rev-vdW-DF2 put the 7 from the gas 0.56 eV (77%) too low, the 5 splittings on the surface 0.29 eV (31%) too low and the 3 recombinations 0.28 eV (22%) too high. In rev-vdW-DF2, 29 differences between them of over 0.2 eV (0.87 on average) were 58% off, and 86% had the right sign. So rev-vdW-DF2 missed our pass mark (0.2 eV and 25%, with differences under 50% off and 85% right in sign). RPBE met it. Trends between faces are barely tested. No measured case had a halogen, a precursor or a large ligand, or was on Mo or a silicide.", "Against 9 binding energies of H, O and small molecules on Ru, Rh and Ir, derived from measurements, the mean absolute error was 0.33 eV (29% of the mean size) in rev-vdW-DF2, 0.49 (43%) in r²SCAN+rVV10, 0.33 (29%) in optB88-vdW and 0.29 (25%) in RPBE. In rev-vdW-DF2, all of them were too strong. RPBE's error is mostly that of NH₃ and two alkanes, which it binds too weakly or not at all. In rev-vdW-DF2, 7 differences between them of over 0.2 eV (0.61 on average) were 25% off, and 100% had the right sign. So rev-vdW-DF2 missed our pass mark (0.2 eV and 25%, with differences under 50% off and 85% right in sign). Trends between faces are barely tested. No measured case had a halogen, a precursor or a large ligand, or was on Mo or a compound."], "this_network": {"fragments": 58, "steps": {"with a saddle": 110, "with no saddle on their lowest proposed path": 2, "with an estimated top": 5, "dropped, since a fragment of theirs falls apart by itself": 1, "left out for want of a value": 1}, "layers": 11, "left_out": ["C2H5* → CH3* + CH2*"]}, "how_steps_are_given": "Each functional's list is the reaction energy and the barrier (electronic, in eV), and log10 of the rate constant per second at 200, 300 and 400 °C. All are for the bare face, and count from reactants that lie apart, so crowding changes them. A rate is the constant times each reactant's coverage, and a landing's is for one site at its dose's pressure. The bonds and the prefactor are rev-vdW-DF2's, and the prefactor goes with the electronic barrier at 300 °C. The lists of fastest steps rank only scissions, chosen transfers and desorption, and not additions or most other reverse steps, which may be faster.", "cycle": {"simulation": "rev-vdW-DF2's at 225 °C", "outcome": "self-limited growth", "its last cycle's balance for each Ir atom, to two figures, without traces but with side reactions, which an endless supply of gas can make huge": "Ir(CH2CHCH2)3(g) + 5.5 H2(g) + 16 O2(g) → Ir(s) + 9 CO2(g) + 13 H2O(g)", "route": "One closed route along that cycle's net flows, for one unit of Ir. Others run beside it, so its net reaction needn't be the balance. On balance this route takes up no H2.", "net": {"reaction": "Ir(CH2CHCH2)3(g) + 51/4 O2(g) → Ir(s) + 9 CO2(g) + 15/2 H2O(g)", "electronic energy, and free energy at 200, 300 and 400 °C with each gas at 1 bar, in eV": {"rev-vdW-DF2": [-54.75, -56.0, -56.34, -56.68], "r²SCAN+rVV10": [-54.25, -55.5, -55.83, -56.17], "optB88-vdW": [-54.66, -55.91, -56.24, -56.58], "RPBE": [-53.78, -55.03, -55.37, -55.71]}, "agreement": "The functionals agree on the sign at 300 °C, where they differ by up to 0.97 eV, or 2% of its mean size.", "by_other_methods": {"about": "Enthalpy at 298 K, partly from measurement. The gases and the solid's free atoms are in each method, in Gaussians, with rev-vdW-DF2's vibrations. The atoms condense by their elements' measured enthalpies of sublimation (CRC Handbook, 2000), and a compound forms from its elements in rev-vdW-DF2. It has no spin–orbit coupling, whose lowering of a heavy atom would put deposition further downhill. No rate or simulation uses it. Against the tabulated enthalpies of 12 reductions of gaseous halides and oxides by H₂, the mean absolute error was 0.46 eV (20% of the mean size) in ωB97M-V, 0.55 (23%) in ωB97M(2) and 0.35 (15%) in CCSD(T). So ωB97M-V missed our pass mark (0.5 eV and 15%). On the 26 reactions by which the slabs' methods were checked, the mean absolute error was 0.72 eV (21% of the mean size) in ωB97M-V, 0.85 (25%) in ωB97M(2) and 0.32 (9.4%) in CCSD(T). On the 3 that burn ligands, the mean absolute error was 1.68 eV (2.7% of the mean size) in ωB97M-V, 1.68 (2.7%) in ωB97M(2) and 0.32 (2.1%) in CCSD(T) (on the 1 that gave a value). No scored case had Rh or Ir.", "enthalpy_at_25_°C_eV": {"CCSD(T)": -57.64, "ωB97M-V": -56.81, "ωB97M(2)": -56.29}}}, "doses": [{"dose": "Ir(CH2CHCH2)3", "sum": "Ir(CH2CHCH2)3(g) → Ir(s) + 6 H2(g) + 3 CHC* + 3 C*", "steps": [{"step": "Ir(CH2CHCH2)3(g) → Ir(CH2CHCH2)3*", "rev-vdW-DF2": [-1.79, 0.0, 3.7, 3.6, 3.6], "r²SCAN+rVV10": [-2.21, 0.0, 3.7, 3.6, 3.6], "optB88-vdW": [-1.79, 0.0, 3.7, 3.6, 3.6], "RPBE": [-0.21, 0.0, 0.9, 0.5, 0.4]}, {"step": "Ir(CH2CHCH2)3* → Ir(CH2CHCH2)2(CH2CHCH)* + H*", "rev-vdW-DF2": [-3.83, 0.54, 9.1, 9.9, 10.5], "r²SCAN+rVV10": [-4.18, 0.54, 9.2, 10.0, 10.5], "optB88-vdW": [-3.63, 0.6, 8.5, 9.4, 10.1], "RPBE": [-2.69, 0.55, 9.0, 9.8, 10.4], "bonds_at_the_saddle": "C–H 1.47 Å", "log10_prefactor": 14.7}, {"step": "Ir(CH2CHCH2)2(CH2CHCH)* → Ir(CH2CHCH2)2* + CH2CHCH*", "rev-vdW-DF2": [-0.7, 0.34, 9.8, 10.5, 10.9], "r²SCAN+rVV10": [-0.86, 0.33, 10.0, 10.6, 11.0], "optB88-vdW": [-0.66, 0.31, 10.2, 10.7, 11.2], "RPBE": [-0.7, 0.27, 10.5, 11.1, 11.4], "bonds_at_the_saddle": "Ir–C 2.60 Å", "log10_prefactor": 13.5}, {"step": "Ir(CH2CHCH2)2* → Ir(CH2CHCH2)(CH2CHCH)* + H*", "rev-vdW-DF2": [-0.43, 0.35, 10.1, 10.6, 10.9], "r²SCAN+rVV10": [-0.5, 0.31, 10.5, 10.9, 11.2], "optB88-vdW": [-0.35, 0.45, 9.1, 9.7, 10.2], "RPBE": [-0.52, 0.38, 9.8, 10.3, 10.7], "bonds_at_the_saddle": "C–H 1.52 Å", "log10_prefactor": 13.6}, {"step": "Ir(CH2CHCH2)(CH2CHCH)* → Ir(CH2CHCH2)* + CH2CHCH*", "rev-vdW-DF2": [-0.19, 0.4, 8.9, 9.7, 10.2], "r²SCAN+rVV10": [-0.32, 0.4, 8.9, 9.6, 10.1], "optB88-vdW": [-0.12, 0.38, 9.1, 9.8, 10.3], "RPBE": [0.05, 0.36, 9.3, 10.0, 10.5], "bonds_at_the_saddle": "Ir–C 2.65 Å", "log10_prefactor": 13.2}, {"step": "Ir(CH2CHCH2)* → Ir(CH2CHCH)* + H*", "rev-vdW-DF2": [-0.29, 0.31, 10.6, 11.1, 11.4], "r²SCAN+rVV10": [-0.39, 0.26, 11.1, 11.4, 11.7], "optB88-vdW": [-0.2, 0.39, 9.7, 10.3, 10.7], "RPBE": [-0.25, 0.32, 10.5, 11.0, 11.3], "bonds_at_the_saddle": "C–H 1.53 Å", "log10_prefactor": 13.8}, {"step": "Ir(CH2CHCH)* → Ir* + CH2CHCH*", "rev-vdW-DF2": [-0.09, 0.55, 7.3, 8.3, 9.0], "r²SCAN+rVV10": [-0.15, 0.61, 6.7, 7.8, 8.6], "optB88-vdW": [-0.07, 0.52, 7.6, 8.5, 9.2], "RPBE": [0.08, 0.69, 5.8, 7.1, 7.9], "bonds_at_the_saddle": "Ir–C 2.51 Å", "log10_prefactor": 13.1}, {"step": "CH2CHCH* → CHCHCH* + H*", "times": "3", "rev-vdW-DF2": [-0.57, 0.08, 12.8, 12.9, 12.9], "r²SCAN+rVV10": [-0.63, 0.07, 13.0, 13.0, 13.0], "optB88-vdW": [-0.56, 0.1, 12.6, 12.7, 12.7], "RPBE": [-0.53, 0.1, 12.6, 12.7, 12.8], "bonds_at_the_saddle": "C–H 1.47 Å", "log10_prefactor": 13.6}, {"step": "CHCHCH* → C2H2* + CH*", "times": "3", "rev-vdW-DF2": [-0.63, 0.96, 3.3, 5.0, 6.2], "r²SCAN+rVV10": [-0.71, 0.93, 3.6, 5.2, 6.4], "optB88-vdW": [-0.52, 1.0, 2.8, 4.6, 5.9], "RPBE": [-0.61, 0.99, 3.0, 4.8, 6.0], "bonds_at_the_saddle": "C–C 2.02 Å", "log10_prefactor": 13.4}, {"step": "C2H2* → CHC* + H*", "times": "3", "rev-vdW-DF2": [0.21, 0.94, 4.5, 6.1, 7.2], "r²SCAN+rVV10": [0.11, 0.92, 4.7, 6.2, 7.3], "optB88-vdW": [0.27, 1.0, 3.9, 5.6, 6.8], "RPBE": [0.26, 0.98, 4.1, 5.7, 6.9], "bonds_at_the_saddle": "C–H 1.47 Å", "log10_prefactor": 14.3}, {"step": "CH* → C* + H*", "times": "3", "rev-vdW-DF2": [0.09, 1.03, 3.5, 5.2, 6.5], "r²SCAN+rVV10": [0.01, 1.06, 3.3, 5.0, 6.3], "optB88-vdW": [0.13, 1.09, 2.9, 4.8, 6.1], "RPBE": [0.14, 1.08, 3.0, 4.8, 6.1], "bonds_at_the_saddle": "C–H 1.46 Å", "log10_prefactor": 14.3}, {"step": "2 H* → H2*, with no saddle by assumption", "times": "6", "note": "Many starts of H2* fell apart as they relaxed on the learned potential PET-MAD, so the simulation lets it split and rejoin with no saddle, beside any path that has one. DFT didn't test that.", "reaction_energy_eV": {"rev-vdW-DF2": 1.24, "r²SCAN+rVV10": 1.51, "optB88-vdW": 1.13, "RPBE": 1.04}}, {"step": "H2* → H2(g)", "times": "6", "rev-vdW-DF2": [0.05, 0.05, 11.7, 11.6, 11.6], "r²SCAN+rVV10": [0.07, 0.07, 11.5, 11.5, 11.4], "optB88-vdW": [0.06, 0.06, 11.5, 11.5, 11.5], "RPBE": [-0.03, 0.0, 12.6, 12.3, 12.2], "log10_prefactor": 12.1}, {"step": "Ir* → Ir(s)", "reaction_energy_eV": {"rev-vdW-DF2": -0.85, "r²SCAN+rVV10": -0.91, "optB88-vdW": -0.74, "RPBE": -0.7}}]}, {"dose": "O2", "sum": "51/4 O2(g) + 3 CHC* + 3 C* → 9 CO2(g) + 3/2 H2O(g) + 6 O*", "steps": [{"step": "O2(g) → O2*", "times": "51/4", "rev-vdW-DF2": [-2.0, 0.0, 5.2, 5.1, 5.1], "r²SCAN+rVV10": [-1.94, 0.0, 5.2, 5.1, 5.1], "optB88-vdW": [-2.02, 0.0, 5.2, 5.1, 5.1], "RPBE": [-1.32, 0.0, 5.2, 5.1, 5.1]}, {"step": "O2* → 2 O*, with no saddle by assumption", "times": "51/4", "note": "Many starts of O2* fell apart as they relaxed on the learned potential PET-MAD, so the simulation lets it split and rejoin with no saddle, beside any path that has one. DFT didn't test that.", "reaction_energy_eV": {"rev-vdW-DF2": -2.23, "r²SCAN+rVV10": -2.42, "optB88-vdW": -2.26, "RPBE": -2.06}}, {"step": "CHC* + O* → CHCO*", "times": "3", "rev-vdW-DF2": [0.01, 1.58, -3.9, -1.0, 1.1], "r²SCAN+rVV10": [0.12, 1.69, -5.1, -1.9, 0.3], "optB88-vdW": [-0.01, 1.53, -3.4, -0.5, 1.5], "RPBE": [-0.21, 1.57, -3.9, -0.9, 1.1], "bonds_at_the_saddle": "C–O 1.89 Å", "log10_prefactor": 12.9}, {"step": "CHCO* + O* → CHC(O)O*", "times": "3", "note": "Its lowest proposed path had no saddle. Any further barrier is the height of a pose on that path over the lowest one.", "rev-vdW-DF2": [-0.08, 0.49, 8.3, 9.3, 10.1], "r²SCAN+rVV10": [-0.13, 0.49, 8.3, 9.3, 10.1], "optB88-vdW": [-0.1, 0.43, 8.9, 9.8, 10.5], "RPBE": [-0.11, 0.45, 8.7, 9.7, 10.4], "log10_prefactor": 13.6}, {"step": "CHC(O)O* + O* → CC(O)O* + OH*", "times": "3", "rev-vdW-DF2": [0.2, 0.73, 6.4, 7.6, 8.4], "r²SCAN+rVV10": [0.21, 0.77, 6.0, 7.2, 8.0], "optB88-vdW": [0.29, 0.79, 5.8, 7.0, 7.9], "RPBE": [0.06, 0.81, 5.5, 6.8, 7.7], "bonds_at_the_saddle": "C–H 1.38 Å, H–O 1.26 Å", "log10_prefactor": 14.0}, {"step": "CC(O)O* → CO2* + C*", "times": "3", "rev-vdW-DF2": [-0.49, 0.61, 7.7, 8.8, 9.6], "r²SCAN+rVV10": [-0.72, 0.63, 7.5, 8.6, 9.4], "optB88-vdW": [-0.42, 0.59, 7.9, 8.9, 9.7], "RPBE": [-0.15, 0.55, 8.3, 9.3, 10.0], "bonds_at_the_saddle": "C–C 2.05 Å", "log10_prefactor": 14.1}, {"step": "2 OH* → H2O* + O*", "times": "3/2", "rev-vdW-DF2": [0.47, 0.47, 9.8, 10.8, 11.4], "r²SCAN+rVV10": [0.59, 0.59, 8.5, 9.7, 10.6], "optB88-vdW": [0.47, 0.47, 9.8, 10.8, 11.3], "RPBE": [0.35, 0.35, 10.9, 11.2, 11.5], "bonds_at_the_saddle": "O–H 1.22 Å, H–O 1.22 Å", "log10_prefactor": 14.9}, {"step": "H2O* → H2O(g)", "times": "3/2", "rev-vdW-DF2": [0.56, 0.56, 9.5, 10.3, 10.9], "r²SCAN+rVV10": [0.72, 0.72, 7.8, 9.0, 9.7], "optB88-vdW": [0.56, 0.56, 9.5, 10.3, 10.9], "RPBE": [0.14, 0.14, 13.0, 13.1, 13.1], "log10_prefactor": 15.3}, {"step": "C* + O* → CO*", "times": "6", "rev-vdW-DF2": [-0.7, 1.42, -2.4, 0.2, 2.1], "r²SCAN+rVV10": [-0.64, 1.54, -3.7, -0.9, 1.2], "optB88-vdW": [-0.81, 1.34, -1.6, 0.9, 2.7], "RPBE": [-1.04, 1.44, -2.6, 0.1, 2.0], "bonds_at_the_saddle": "C–O 2.00 Å", "log10_prefactor": 12.7}, {"step": "CO* + O* → CO2*", "times": "6", "rev-vdW-DF2": [0.86, 0.95, 2.3, 4.0, 5.2], "r²SCAN+rVV10": [0.84, 1.04, 1.4, 3.3, 4.6], "optB88-vdW": [0.95, 1.0, 1.4, 3.2, 4.5], "RPBE": [1.14, 1.14, -0.6, 1.6, 3.1], "bonds_at_the_saddle": "C–O 1.71 Å", "log10_prefactor": 12.4}, {"step": "CO2* → CO2(g)", "times": "9", "rev-vdW-DF2": [0.3, 0.3, 13.0, 13.1, 13.1], "r²SCAN+rVV10": [0.59, 0.59, 10.5, 11.6, 12.3], "optB88-vdW": [0.24, 0.24, 13.0, 13.1, 13.1], "RPBE": [-0.64, 0.0, 13.0, 13.1, 13.1], "log10_prefactor": 15.7}]}, {"dose": "H2", "sum": "6 H2(g) + 6 O* → 6 H2O(g)", "steps": [{"step": "H2(g) → H2*", "times": "6", "rev-vdW-DF2": [-0.05, 0.0, 5.8, 5.7, 5.7], "r²SCAN+rVV10": [-0.07, 0.0, 5.8, 5.7, 5.7], "optB88-vdW": [-0.06, 0.0, 5.8, 5.7, 5.7], "RPBE": [0.03, 0.03, 5.8, 5.7, 5.7]}, {"step": "H2* → 2 H*, with no saddle by assumption", "times": "6", "note": "Many starts of H2* fell apart as they relaxed on the learned potential PET-MAD, so the simulation lets it split and rejoin with no saddle, beside any path that has one. DFT didn't test that.", "reaction_energy_eV": {"rev-vdW-DF2": -1.24, "r²SCAN+rVV10": -1.51, "optB88-vdW": -1.13, "RPBE": -1.04}}, {"step": "H* + O* → OH*", "times": "12", "rev-vdW-DF2": [-0.02, 0.82, 5.0, 6.5, 7.5], "r²SCAN+rVV10": [-0.02, 0.93, 3.8, 5.5, 6.7], "optB88-vdW": [-0.04, 0.86, 4.6, 6.1, 7.2], "RPBE": [-0.07, 0.84, 4.8, 6.2, 7.3], "bonds_at_the_saddle": "O–H 1.40 Å", "log10_prefactor": 13.6}, {"step": "2 OH* → H2O* + O*", "times": "6", "values": "as above"}, {"step": "H2O* → H2O(g)", "times": "6", "values": "as above"}]}]}, "competing_reactions": {"fastest_steps_of_each_reactant_and_ligand": {"Ir(CH2CHCH2)3*": [{"step": "Ir(CH2CHCH2)3* + O* → Ir(CH2CHCH2)2(CH2CHCH)* + OH*", "rev-vdW-DF2": [-3.85, 0.33, 10.5, 11.0, 11.3], "r²SCAN+rVV10": [-4.19, 0.27, 11.1, 11.4, 11.7], "optB88-vdW": [-3.67, 0.39, 9.9, 10.4, 10.8], "RPBE": [-2.76, 0.49, 8.8, 9.5, 10.0], "bonds_at_the_saddle": "C–H 1.33 Å, H–O 1.33 Å", "log10_prefactor": 13.8}, {"step": "Ir(CH2CHCH2)3* → Ir(CH2CHCH2)2(CH2CHCH)* + H*", "values": "as above"}, {"step": "Ir(CH2CHCH2)3* + H* → Ir(CH2CHCH2)2* + CH3CHCH2*", "note": "Its top isn't a converged saddle, but is held where a learned potential's was.", "rev-vdW-DF2": [-3.6, 0.38, 9.0, 9.6, 10.1], "r²SCAN+rVV10": [-3.8, 0.45, 8.2, 9.0, 9.6], "optB88-vdW": [-3.58, 0.32, 9.6, 10.1, 10.5], "RPBE": [-2.82, 0.33, 9.5, 10.1, 10.5], "log10_prefactor": 13.0}, {"step": "Ir(CH2CHCH2)3* → Ir(CH2CHCH2)3(g)", "rev-vdW-DF2": [1.79, 1.79, -1.1, 2.3, 4.5], "r²SCAN+rVV10": [2.21, 2.21, -5.6, -1.5, 1.4], "optB88-vdW": [1.79, 1.79, -1.1, 2.2, 4.5], "RPBE": [0.21, 0.21, 13.0, 13.1, 13.1], "log10_prefactor": 18.0}], "O2*": [{"step": "O2* → 2 O*", "rev-vdW-DF2": [-2.23, 0.08, 12.4, 12.5, 12.6], "r²SCAN+rVV10": [-2.42, 0.14, 11.7, 11.9, 12.1], "optB88-vdW": [-2.26, 0.06, 12.6, 12.7, 12.8], "RPBE": [-2.06, 0.08, 12.3, 12.5, 12.6], "bonds_at_the_saddle": "O–O 1.61 Å", "log10_prefactor": 13.2}, {"step": "O2* → O2(g)", "rev-vdW-DF2": [2.0, 2.0, -4.0, -0.4, 2.1], "r²SCAN+rVV10": [1.94, 1.94, -3.5, 0.0, 2.5], "optB88-vdW": [2.02, 2.02, -4.3, -0.6, 1.9], "RPBE": [1.32, 1.32, 3.2, 5.5, 7.1], "log10_prefactor": 17.1}], "H2*": [{"step": "H2* → 2 H*, with no saddle by assumption", "values": "as above"}, {"step": "H2* → H2(g)", "values": "as above"}], "CH2CHCH2*": [{"step": "CH2CHCH2* → CH2CHCH* + H*", "rev-vdW-DF2": [-0.36, 0.31, 10.9, 11.3, 11.6], "r²SCAN+rVV10": [-0.56, 0.23, 11.8, 12.0, 12.2], "optB88-vdW": [-0.23, 0.39, 10.0, 10.6, 11.0], "RPBE": [-0.2, 0.38, 10.1, 10.7, 11.0], "bonds_at_the_saddle": "C–H 1.51 Å", "log10_prefactor": 14.0}, {"step": "CH2CHCH2* + O* → CH2CHCH* + OH*", "rev-vdW-DF2": [-0.39, 0.89, 4.8, 6.1, 7.1], "r²SCAN+rVV10": [-0.58, 0.93, 4.3, 5.7, 6.8], "optB88-vdW": [-0.27, 0.96, 4.0, 5.5, 6.6], "RPBE": [-0.28, 0.98, 3.7, 5.3, 6.4], "bonds_at_the_saddle": "C–H 1.40 Å, H–O 1.22 Å", "log10_prefactor": 14.0}]}, "the_precursor_alone": {"about": "One dose and purge of the precursor on the clean face at 400 °C, in rev-vdW-DF2's simulation.", "gases_given_off_less_taken_up_per_nm2": {"H2(g)": 6.7, "Ir(CH2CHCH2)3(g)": -0.99, "C2H2(g)": 0.13}, "left_on_each_nm2": {"C*": 4.9, "CHC*": 1.3, "C2*": 0.61}, "one_of_its_routes": "Ir(CH2CHCH2)3(g) → Ir(s) + 6 H2(g) + 3 CHC* + 3 C*", "steps": [{"step": "Ir(CH2CHCH2)3(g) → Ir(CH2CHCH2)3*", "values": "as above"}, {"step": "Ir(CH2CHCH2)3* → Ir(CH2CHCH2)2(CH2CHCH)* + H*", "values": "as above"}, {"step": "Ir(CH2CHCH2)2(CH2CHCH)* → Ir(CH2CHCH2)2* + CH2CHCH*", "values": "as above"}, {"step": "Ir(CH2CHCH2)2* → Ir(CH2CHCH2)(CH2CHCH)* + H*", "values": "as above"}, {"step": "Ir(CH2CHCH2)(CH2CHCH)* → Ir(CH2CHCH2)* + CH2CHCH*", "values": "as above"}, {"step": "Ir(CH2CHCH2)* → Ir(CH2CHCH)* + H*", "values": "as above"}, {"step": "Ir(CH2CHCH)* → Ir* + CH2CHCH*", "values": "as above"}, {"step": "CH2CHCH* → CHCHCH* + H*", "times": "3", "values": "as above"}, {"step": "CHCHCH* → C2H2* + CH*", "times": "3", "values": "as above"}, {"step": "C2H2* → CHC* + H*", "times": "3", "values": "as above"}, {"step": "CH* → C* + H*", "times": "3", "values": "as above"}, {"step": "2 H* → H2*, with no saddle by assumption", "times": "6", "values": "as above"}, {"step": "H2* → H2(g)", "times": "6", "values": "as above"}, {"step": "Ir* → Ir(s)", "values": "as above"}]}, "by_thermodynamics": {"about": "Each reactant's most favourable overall reaction by itself or with the film, whatever its rate, among the calculated solids and this network's gases, by rev-vdW-DF2's free energy at 300 °C.", "Ir(CH2CHCH2)3": {"reaction": "Ir(CH2CHCH2)3(g) → Ir(s) + 21/4 C(s) + 15/4 CH4(g)", "electronic energy, and free energy at 200, 300 and 400 °C with each gas at 1 bar, in eV": {"rev-vdW-DF2": [-5.59, -7.32, -7.64, -7.96], "r²SCAN+rVV10": [-5.74, -7.47, -7.79, -8.11], "optB88-vdW": [-5.63, -7.36, -7.69, -8.0], "RPBE": [-5.03, -6.76, -7.09, -7.4]}, "agreement": "The functionals agree on the sign at 300 °C, where they differ by up to 0.70 eV, or 9% of its mean size."}, "O2": {"reaction": "Ir(s) + O2(g) → IrO2(s)", "electronic energy, and free energy at 200, 300 and 400 °C with each gas at 1 bar, in eV": {"rev-vdW-DF2": [-2.81, -1.81, -1.61, -1.41], "r²SCAN+rVV10": [-2.98, -1.98, -1.78, -1.58], "optB88-vdW": [-3.06, -2.06, -1.87, -1.67], "RPBE": [-1.8, -0.8, -0.61, -0.41]}, "agreement": "The functionals agree on the sign at 300 °C, where they differ by up to 1.26 eV, or 86% of its mean size."}, "H2": "none"}, "decomposition_in_the_gas": {"method": "Single points in Gaussian bases in our DFT code, on PBE0-D3(BJ) structures, for the single steps that a search with the learned potential OrbMol-v2 found likeliest. Saddles have transition-state theory's rates, and bonds that break without one a ceiling, from rejoining at every collision. The rates are for 10 Pa of the vapour in 100 Pa of N2, and are forward ones alone, so less is lost where the products rejoin. Surfaces, chains and routes of several steps aren't counted, and can be far faster. Against 5 measured rates of silanes' and aluminium alkyls' eliminations at high pressure, the rates were off by a mean factor of 18.1 in ωB97M-V, 19.8 in PBE0-D3(BJ) and 86.0 in r²SCAN-D4. As free-energy barriers, in ωB97M-V, 8 differences between them of over 0.2 eV (0.68 on average) were 29% off, and 100% had the right sign. So ωB97M-V missed our pass mark (tenfold, with differences under 50% off and 85% right in sign). No transition metal's rate was checked, nor the slowing at low pressure. These rates aren't in the simulation.", "Ir(CH2CHCH2)3": {"no_result": "It isn't given here."}, "O2": {"fastest_at_400_°C": "O2 → 2 O", "log10 of a ceiling on the calculated channels' forward rate per second at 200, 300 and 400 °C": {"ωB97M-V": [-48.3, -38.7, -32.0], "PBE0-D3(BJ)": [-49.1, -39.4, -32.5], "r²SCAN-D4": [-51.4, -41.2, -34.1], "ωB97M(2)": [-47.9, -38.4, -31.7], "CCSD(T)": [-45.8, -36.6, -30.2]}}, "H2": {"fastest_at_400_°C": "H2 → 2 H", "log10 of a ceiling on the calculated channels' forward rate per second at 200, 300 and 400 °C": {"ωB97M-V": [-39.8, -31.6, -25.8], "PBE0-D3(BJ)": [-38.0, -30.1, -24.5], "r²SCAN-D4": [-39.4, -31.3, -25.6], "ωB97M(2)": [-39.8, -31.6, -25.8], "CCSD(T)": [-40.2, -31.9, -26.1]}}}}, "simulated_growth": {"about": "Simulated every 25 °C. Growth is the metal's atoms a nm² in the last cycle, and counts from 0.15. It's unlimited, as in chemical vapour deposition, if it's over 30 or if a dose of the precursor by itself still deposits over a quarter as much after 200 to 1,900 s of it, on the shared steps, which lack any traps or routes that this cycle's add. That deposit may then still be changing, by tenfold or more. What one reactant deposits otherwise is named at about that share, and etching is a net loss of the metal. Such rates assume an endless supply of gas. Self-limited growth needn't be saturated, since the cycle may clear the residues that stop a reactant by itself. A window is where growth is self-limited, the metal's share of the deposit is within 9 at.% of the film's, the precursor doesn't go on depositing with its residues, and no foreign solid is named. One is named only if it's favoured at the end of every dose (in unlimited growth, of the precursor's), among the elements and the incomplete set of compounds, nearly all binary, that were calculated. The face also has to hold over one atom a nm² of each of its foreign elements, even if only in whole ligands, so a solid may be favoured within a window too. Of several, the one that gains most for each of its atoms is named, though another may be more stable. Where the cycles swing, and no solid passes that test in all of them, one that passes it in over half of them is named. All four functionals put every checked deposition from a halide, a carbonyl or RuO4 too far uphill, by about half of its enthalpy's mean size, so a lack of growth, or etching, may be false even where they agree.", "doubt": "The precursor's carbon has no sink in the model's main runs, so any that stays shuts the face, and limits the growth by assumption. A lack of deposition by the precursor alone, or a window's upper end, is therefore no sign that it's stable. In the other limit, if its carbon can also become graphite with no barrier, which may be too easy, the precursor alone first goes on depositing at 150 °C in rev-vdW-DF2. Only bare C atoms and chains become graphite, so any other fragments can jam the face, and delay that by over 100 K. IrO2 or IrO3 leaves as fast as its vapour pressure in the model allows at 325 to 650 °C in rev-vdW-DF2; 500 to 650 °C in r²SCAN+rVV10; 350 to 650 °C in optB88-vdW. That rate is an upper bound, and the pressure can be several powers of ten off, so any etching, onset or end of growth there is unsure. At 100 °C in rev-vdW-DF2; 100 °C in r²SCAN+rVV10 the cycles don't settle, but swing, and their mean is given. Such swings need the model's uniform layer, and may not be real. Up to 400 °C the film is etched as IrO3 in only some functionals (375 to 400 °C in rev-vdW-DF2; 400 °C in optB88-vdW; 50 to 400 °C in RPBE), so that may be their error. At 50 °C that gas's vapour pressure is about 1e-21 Pa in rev-vdW-DF2, 1e-30 Pa in r²SCAN+rVV10, 1e-22 Pa in optB88-vdW and 1e2 Pa in RPBE.", "rev-vdW-DF2": {"outcomes": {"50 to 75 °C": "no growth of Ir", "100 to 350 °C": "self-limited growth", "375 to 650 °C": "etching"}, "°C": [100, 150, 200, 250, 300, 350, 400], "Ir in a cycle": [0.77, 1.3, 1.2, 1.1, 1.1, 0.64, -5.7], "Ir from the precursor alone, with no sink for its carbon": [0, 0, 0, 0, 0, 0, 0.0057], "Ir from the precursor alone, if its residues can form solids, and its carbon graphite, with no barrier": [0, 0.18, 3.7, 39, 430, 3300, 17000], "where_the_layer_swings_from_cycle_to_cycle_so_that_the_last_ones'_mean_is_given": "100 °C", "C left in broken ligands by its first dose": [12, 11, 11, 10, 9.8, 9.3, 8.7], "at_75_°C_where_the_cycles_give_no_growth": {"left_on_each_nm2": {"H*": 13, "CHCHCH*": 3.8}, "most_limiting_step": "CHCHCH* → C2H2* + CH*, in the dose and purge of H2. Its barrier on the bare face is 0.96 eV. Made ten times faster both ways, it raises the growth a few cycles later from 0.018 to 0.11, the most of 34 tried that pile up no residue. Over the last 20 of 200 more cycles the mean growth is 0.7 with that haste, and 0.018 without."}}, "r²SCAN+rVV10": {"outcomes": {"50 to 75 °C": "no growth of Ir", "100 to 525 °C": "self-limited growth", "550 °C": "no growth of Ir", "575 to 650 °C": "etching"}, "°C": [100, 150, 200, 250, 300, 350, 400], "Ir in a cycle": [0.55, 1.4, 1.3, 1.2, 1.2, 1.1, 1.1], "Ir from the precursor alone, with no sink for its carbon": [0, 0, 0, 0, 0, 0, 0.0065], "Ir from the precursor alone, if its residues can form solids, and its carbon graphite, with no barrier": [0, 0.036, 1.8, 15, 170, 1500, 8800], "where_the_layer_swings_from_cycle_to_cycle_so_that_the_last_ones'_mean_is_given": "100 °C", "C left in broken ligands by its first dose": [12, 12, 12, 11, 10, 10, 9.6], "at_75_°C_where_the_cycles_give_no_growth": {"left_on_each_nm2": {"H*": 14, "CHCHCH*": 4.1}, "most_limiting_step": "CH2CHCH2* + H* → CH3CHCH2*, in the dose and purge of H2. Its barrier on the bare face is 0.93 eV. Made ten times faster both ways, it raises the growth a few cycles later from 0.019 to 0.069, the most of 30 tried that pile up no residue. Over the last 20 of 200 more cycles the mean growth is 0.069 with that haste, and 0.019 without."}}, "optB88-vdW": {"outcomes": {"50 to 100 °C": "no growth of Ir", "125 to 375 °C": "self-limited growth", "400 to 650 °C": "etching"}, "°C": [100, 150, 200, 250, 300, 350, 400], "Ir in a cycle": [0.086, 1.3, 1.2, 1.2, 1.1, 0.92, -1.1], "Ir from the precursor alone, with no sink for its carbon": [0, 0, 0, 0, 0, 0, 0], "Ir from the precursor alone, if its residues can form solids, and its carbon graphite, with no barrier": [0, 0.16, 3.2, 34, 380, 2900, 16000], "C left in broken ligands by its first dose": [12, 11, 11, 10, 9.9, 9.3, 8.4], "at_100_°C_where_the_cycles_give_no_growth": {"left_on_each_nm2": {"H*": 5.7, "CHCHCH*": 3.6, "C2H2*": 0.079}, "most_limiting_step": "CHCHCH* → C2H2* + CH*, in the dose and purge of H2. Its barrier on the bare face is 1.00 eV. Made ten times faster both ways, it raises the growth a few cycles later from 0.086 to 1.3, the most of 31 tried that pile up no residue. Over the last 20 of 200 more cycles the mean growth is 1.3 with that haste, and 0.086 without."}}, "RPBE": {"outcomes": {"50 to 650 °C": "etching"}, "°C": [100, 150, 200, 250, 300, 350, 400], "Ir in a cycle": [-20000, -13000000, -12000000, -10000000, -8800000, -7600000, -6500000], "Ir from the precursor alone, with no sink for its carbon": [0, 0, 0, 0, 0, 0, 0], "Ir from the precursor alone, if its residues can form solids, and its carbon graphite, with no barrier": [0, 0, 0, 0, 0, 0, 0], "C left in broken ligands by its first dose": [0.068, 0.13, 0.23, 0.35, 0.52, 0.74, 0.96]}, "rev-vdW-DF2, if every adsorbate crowds every other": {"50 to 75 °C": "no growth of Ir, with solid C favoured", "100 to 150 °C": "self-limited growth, with solid C favoured", "175 to 350 °C": "self-limited growth", "375 to 650 °C": "etching"}}, "one_simulated_cycle": {"about": "Cycle 3 of rev-vdW-DF2's simulation at 225 °C, on each nm². Only the largest amounts are given.", "doses": [{"dose": "Ir(CH2CHCH2)3", "gases_given_off_less_taken_up": {"H2(g)": 7.0, "Ir(CH2CHCH2)3(g)": -1.2}, "left_after_its_purge": {"CHC*": 3.5, "C*": 3.4}}, {"dose": "O2", "gases_given_off_less_taken_up": {"O2(g)": -18, "CO2(g)": 10, "H2O(g)": 1.8}, "left_after_its_purge": {"O*": 13}}, {"dose": "H2", "gases_given_off_less_taken_up": {"H2(g)": -13, "H2O(g)": 13}, "left_after_its_purge": {}}]}, "simulated_window_up_to_400_°C": {"rev-vdW-DF2": "100 to 350 °C", "r²SCAN+rVV10": "100 to 400 °C", "optB88-vdW": "125 to 375 °C", "RPBE": "none", "agreement": "The functionals disagree on whether there is one.", "rev-vdW-DF2, if every adsorbate crowds every other": "175 to 350 °C", "rev-vdW-DF2, if the steps whose tops weren't found have no barrier": "100 to 350 °C", "what the precursor's own deposition leaves of each window if its carbon can also become graphite with no barrier": {"rev-vdW-DF2": "100 to 150 °C", "r²SCAN+rVV10": "100 to 175 °C", "optB88-vdW": "125 to 150 °C"}, "caveat": "Within rev-vdW-DF2's window, a long dose of the precursor by itself favours solid C. It might go on decomposing on that solid, which the model can't show, so a real window may end far lower.", "solids_within_a_cycle": "At 225 °C rev-vdW-DF2 favours solid C after Ir(CH2CHCH2)3, by 1.26 eV an atom; and IrO2 after O2, by 0.49 eV an atom. The model keeps such atoms on top, for another dose to remove, so a real film may be less pure, or that solid."}}